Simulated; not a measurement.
{"formula": "Y2ScSnC", "space_group": "P4/mmm", "property": "orbital make-up of the electronic states", "method": {"name": "r²SCAN, with Löwdin's projections of the states", "program": "our DFT code", "known_error": "In our tests on 61 crystals, our DFT code and VASP agreed within 0.05 eV on a centre and 1 point on a share nine times in ten, but another choice of orbitals often changes a share by 10 to 60% of itself, and typically moves a centre by 0.1 eV, or by 0.3 for an early metal's d and 0.7 for a metal's p."}, "notes": ["Our DFT code projects the states on free atoms' orbitals, made orthogonal by Löwdin's method, and our own script averages over energy, so counts and shares are approximate.", "A shell's centre is the mean energy of the middle 80% of its filled states, over all its element's atoms, and its marks are the means around their 10% and 90% points. Its count includes its share of the bonds, so a formally empty shell has one too.", "Energies are from the Fermi level, and states are counted down to −17 eV. A shell may have gaps between its marks, so its centre is a mean and needn't be a level. Weight in a distant band can pull a mark far out, and the centre too.", "Densities of states are of both spins, and are converged to about 5%, except beside narrow peaks and in dips. Those at the Fermi level are averaged over about 0.1 eV, so beside a steep edge they take in its tail.", "The rest of the states lies in shells that aren't named, such as most elements' outer s, or in no orbital, as between the atoms. Most metals' empty p shells aren't projected on, so their neighbours' counts and shares take in part of that weight.", "The d shells of Y and Sc are wide enough to take in part of the neighbours' states, so their weight in the filled states and at the Fermi level can be too high.", "These states are calculated without spin–orbit coupling, which would split Sn 5p."], "values": {"filled_shells": {"Y 4d": {"electrons_per_atom": 2.1, "centre_eV": null, "lower_mark_eV": null, "upper_mark_eV": -0.6}, "Sc 3d": {"electrons_per_atom": 1.7, "centre_eV": -2.19, "lower_mark_eV": null, "upper_mark_eV": -0.3}, "Sn 5s": {"electrons_per_atom": 1.4, "centre_eV": -7.92, "lower_mark_eV": -8.3, "upper_mark_eV": -7.1}, "Sn 5p": {"electrons_per_atom": 3.2, "centre_eV": -2.59, "lower_mark_eV": -4.0, "upper_mark_eV": -1.8}, "C 2p": {"electrons_per_atom": 3.4, "centre_eV": -2.68, "lower_mark_eV": -4.1, "upper_mark_eV": -1.7}}, "states_at_the_fermi_level_per_eV_per_atom": 0.47, "mean_states_per_eV_per_atom_in_ranges_from_the_fermi_level": {"−1.5 to 0 eV": 0.19, "−0.3 to 0 eV": 0.39, "0 to 0.3 eV": 0.54, "0 to 1.5 eV": 0.85}, "shares_at_the_fermi_level_percent": {"Y 4d": 56, "Sc 3d": 37, "C 2p": 2, "Sn 5p": 1, "the rest": 5}, "states_at_the_fermi_level_per_eV_per_atom_of_its_element": {"Y 4d": 0.66, "Sc 3d": 0.85, "Sn 5s": 0.003, "Sn 5p": 0.016, "C 2p": 0.038}}, "structure": {"cell": {"a": 4.881, "c": 4.569}, "sites": [["Y", "2e", 0, 0.5, 0.5], ["Sc", "1a", 0, 0, 0], ["Sn", "1c", 0.5, 0.5, 0], ["C", "1b", 0, 0, 0.5]], "relaxed_in": "r²SCAN", "starting_structure": "a calculated one from the Alexandria database"}, "ground_state": {"method": "r²SCAN", "program": "our DFT code", "energy_above_hull_meV_per_atom": 19, "magnetic_order": "none"}, "notes_on_the_results": {"notes": ["Part of Y 4d lies far down, among the s bands, which pull its lower mark down to −7.6 eV, and can pull its centre too, which comes out at −2.74 eV, so neither is given as a value.", "Part of Sc 3d lies far down, among the s bands, which pull its lower mark down to −6.1 eV, so that isn't given as a value.", "Within 1.5 eV of the Fermi level the density of states, per eV and atom and averaged over about 0.1 eV, is highest (1.39) at +1.20 eV. Within 1.5 eV of the Fermi level it is lowest (0.044) at −0.90 eV."]}, "run_times": {"this_property": ["Our DFT code, r²SCAN single point with density of states (5 atoms, 392 k-points, 2,940-point k-mesh for the density of states): 20 s on 4 vCPUs (AMD EPYC)."]}}